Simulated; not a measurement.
{"formula": "Pd2TiSn", "space_group": "Fm-3m", "property": "shifts of the vibrations at Γ with pressure", "method": {"name": "harmonic modes at Γ, from force constants by perturbation theory in r²SCAN, in cells with 2% less and more volume, with the shape and atoms relaxed", "program": "The DFT code, with our own scripts for the modes and their slopes", "known_error": "In our only test on a metal, Sb, the slope was nearly twice the measured one, while in 14 insulators without moments, half of 62 measured slopes, all under 10 cm⁻¹ per GPa, were met within 0.4."}, "notes": ["A Grüneisen parameter is −d ln ν/d ln V, and a slope is that times the frequency over the bulk modulus, both at zero pressure and 0 K.", "In our tests, two codes' Grüneisen parameters differed by up to 0.15 for lines above 170 cm⁻¹, and mostly by up to 0.4 for those from 90 to 150, and none under 90 was compared. For a line near 90 cm⁻¹ that pressure softens fast, they were −5.9 and −4.4.", "In our tests on 20 non-magnetic metals in r²SCAN, 1.5 times the k-points along each axis changed the highest line's Grüneisen parameter by 3% or less in 18, and by 10 and 14% in the other two.", "The k-points can move a metal's low modes far: in our tests a denser mesh raised one by half in one metal, and made a large imaginary one real in another.", "The values leave out spin–orbit coupling."], "caution": "Some of these results are doubtful; see the notes after them.", "values": {"highest_mode_slope_cm-1_per_GPa": 2.6, "highest_mode_gruneisen_parameter": 2.37, "least_gruneisen_parameter_of_modes_from_50_cm-1": 2.37, "modes": [{"frequency_cm-1": 88, "symmetry": "T2g", "allowed_in": "Raman", "gruneisen_parameter": 4.2, "slope_cm-1_per_GPa": 2.3, "kinetic_energy_and_motion": "Pd 100%"}, {"frequency_cm-1": 143, "symmetry": "T1u", "allowed_in": "infrared", "gruneisen_parameter": 3.3, "slope_cm-1_per_GPa": 2.9, "kinetic_energy_and_motion": "Pd 44%, Sn 35%, Ti 22%"}, {"frequency_cm-1": 180, "symmetry": "T1u", "allowed_in": "infrared", "gruneisen_parameter": 2.37, "slope_cm-1_per_GPa": 2.6, "kinetic_energy_and_motion": "Ti 66%, Sn 34%"}], "bulk_modulus_GPa": 162}, "structure": {"cell": {"a": 6.418}, "sites": [["Pd", "8c", 0.25, 0.25, 0.25], ["Ti", "4a", 0, 0, 0], ["Sn", "4b", 0.5, 0.5, 0.5]], "relaxed_in": "r²SCAN", "starting_structure": "a calculated one from the Materials Cloud three-dimensional crystals database, as copied in the data set Massive Atomic Diversity"}, "ground_state": {"method": "r²SCAN", "program": "dft", "energy_above_hull_meV_per_atom": 25, "magnetic_order": "none"}, "notes_on_the_results": {"notes": ["If it's really a metal, free electrons largely hide the infrared lines.", "Its harmonic spectrum, by frozen waves, has a mode of 37i cm⁻¹ at X, so the crystal may distort at 0 K, and all of this is for the undistorted structure."]}, "run_times": {"this_property": ["r²SCAN relaxation in a fixed cell, 3 runs (4 atoms, 15×15×15 k-mesh, 1 step): 8 s each on 4 vCPUs (AMD EPYC), summing to 24 s.", "r²SCAN DFPT Γ-point phonons with their ground state, 3 runs (4 atoms, 15×15×15 k-mesh): 2.3 to 2.9 min each on 16 vCPUs (AMD EPYC), summing to 7.9 min.", "Together these used 2.1 vCPU-hours."]}}